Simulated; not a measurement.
{"formula": "Cs3IO5", "space_group": "Cmcm", "property": "infrared spectrum", "method": {"name": "r²SCAN, from the harmonic vibrations at Γ and the Born charges", "program": "dft", "known_error": "In our tests of r²SCAN on 200 measured infrared and Raman lines of 41 crystals, half of the frequencies were within 1.6% and nine in ten within 7%, soft ones worst, but no intensity was compared with a measurement."}, "notes": ["By symmetry, the optical modes are 8Ag + 8B1g + 4B2g + 7B3g, seen in Raman spectra alone; 7B1u + 8B2u + 6B3u, seen in infrared spectra alone; and 3Au, seen in neither.", "Only a few kinds of bond are examined in naming a mode's motion, so it may also stretch others.", "The lines are at their harmonic, transverse frequencies. Stability away from Γ wasn't calculated. Intensities are areas, averaged over directions and for a mole of the formula as it's written. A relative one has the largest as 100, and is null where symmetry forbids the line. Brackets give the direction of the field that is absorbed. Only the main shares of the kinetic energy are given.", "The values leave out spin–orbit coupling.", "The remaining notes are on the crystal's structure and ground state.", "The gap in r²SCAN is typically 20 to 30% too narrow, by our tests."], "caution": "Some of these results are doubtful; see the notes after them.", "values": {"infrared_active_lines": 21, "strongest_line_cm-1": 664, "its_intensity_km_per_mol": 690, "total_intensity_km_per_mol": 3066, "highest_polar_longitudinal_frequency_cm-1": 764, "lines": [{"frequency_cm-1": 46, "symmetry": "B3g", "relative_intensity": null, "raman_active": true, "kinetic_energy": "Cs 48%, O 45%"}, {"frequency_cm-1": 46, "symmetry": "B1g", "relative_intensity": null, "raman_active": true, "kinetic_energy": "Cs 95%"}, {"frequency_cm-1": 46, "symmetry": "B1u (∥ c)", "relative_intensity": 0, "raman_active": false, "kinetic_energy": "Cs 89%"}, {"frequency_cm-1": 49, "symmetry": "Ag", "relative_intensity": null, "raman_active": true, "kinetic_energy": "Cs 94%"}, {"frequency_cm-1": 52, "symmetry": "B2g", "relative_intensity": null, "raman_active": true, "kinetic_energy": "Cs 99%"}, {"frequency_cm-1": 56, "symmetry": "B1u (∥ c)", "relative_intensity": 0, "raman_active": false, "kinetic_energy": "O 76%, Cs 24%", "motion": "turns IO₅ groups"}, {"frequency_cm-1": 59, "symmetry": "B1g", "relative_intensity": null, "raman_active": true, "kinetic_energy": "Cs 76%, I 16%"}, {"frequency_cm-1": 60, "symmetry": "Ag", "relative_intensity": null, "raman_active": true, "kinetic_energy": "Cs 45%, I 34%, O 22%"}, {"frequency_cm-1": 62, "symmetry": "B2u (∥ b)", "relative_intensity": 2, "raman_active": false, "kinetic_energy": "Cs 89%"}, {"frequency_cm-1": 64, "symmetry": "Au", "relative_intensity": null, "raman_active": false, "kinetic_energy": "Cs 95%"}, {"frequency_cm-1": 65, "symmetry": "B1g", "relative_intensity": null, "raman_active": true, "kinetic_energy": "Cs 72%, I 16%"}, {"frequency_cm-1": 70, "symmetry": "B2u (∥ b)", "relative_intensity": 9, "raman_active": false, "kinetic_energy": "Cs 64%, O 22%"}, {"frequency_cm-1": 71, "symmetry": "B2g", "relative_intensity": null, "raman_active": true, "kinetic_energy": "Cs 100%"}, {"frequency_cm-1": 72, "symmetry": "B3u (∥ a)", "relative_intensity": 4, "raman_active": false, "kinetic_energy": "Cs 92%"}, {"frequency_cm-1": 73, "symmetry": "B3g", "relative_intensity": null, "raman_active": true, "kinetic_energy": "Cs 91%"}, {"frequency_cm-1": 79, "symmetry": "B1u (∥ c)", "relative_intensity": 1, "raman_active": false, "kinetic_energy": "Cs 84%"}, {"frequency_cm-1": 88, "symmetry": "B3g", "relative_intensity": null, "raman_active": true, "kinetic_energy": "Cs 57%, O 30%"}, {"frequency_cm-1": 90, "symmetry": "B2u (∥ b)", "relative_intensity": 7, "raman_active": false, "kinetic_energy": "Cs 77%"}, {"frequency_cm-1": 92, "symmetry": "Ag", "relative_intensity": null, "raman_active": true, "kinetic_energy": "Cs 49%, O 38%"}, {"frequency_cm-1": 94, "symmetry": "B1u (∥ c)", "relative_intensity": 18, "raman_active": false, "kinetic_energy": "Cs 37%, I 36%, O 27%", "motion": "shifts IO₅ groups"}, {"frequency_cm-1": 98, "symmetry": "B1g", "relative_intensity": null, "raman_active": true, "kinetic_energy": "Cs 52%, O 24%, I 24%"}, {"frequency_cm-1": 100, "symmetry": "B3u (∥ a)", "relative_intensity": 15, "raman_active": false, "kinetic_energy": "Cs 39%, I 33%, O 28%"}, {"frequency_cm-1": 107, "symmetry": "B3g", "relative_intensity": null, "raman_active": true, "kinetic_energy": "O 51%, I 45%", "motion": "shifts IO₅ groups"}, {"frequency_cm-1": 108, "symmetry": "B1g", "relative_intensity": null, "raman_active": true, "kinetic_energy": "O 92%", "motion": "turns IO₅ groups"}, {"frequency_cm-1": 112, "symmetry": "Ag", "relative_intensity": null, "raman_active": true, "kinetic_energy": "O 77%", "motion": "bends IO₅ groups"}, {"frequency_cm-1": 114, "symmetry": "B3u (∥ a)", "relative_intensity": 1, "raman_active": false, "kinetic_energy": "O 95%", "motion": "turns IO₅ groups"}, {"frequency_cm-1": 114, "symmetry": "B2g", "relative_intensity": null, "raman_active": true, "kinetic_energy": "O 99%", "motion": "turns IO₅ groups"}, {"frequency_cm-1": 124, "symmetry": "B2u (∥ b)", "relative_intensity": 0, "raman_active": false, "kinetic_energy": "O 89%", "motion": "bends IO₅ groups"}, {"frequency_cm-1": 130, "symmetry": "Au", "relative_intensity": null, "raman_active": false, "kinetic_energy": "O 95%", "motion": "turns IO₅ groups"}, {"frequency_cm-1": 202, "symmetry": "B1u (∥ c)", "relative_intensity": 0, "raman_active": false, "kinetic_energy": "O 99%", "motion": "bends IO₅ groups"}, {"frequency_cm-1": 206, "symmetry": "B3g", "relative_intensity": null, "raman_active": true, "kinetic_energy": "O 99%", "motion": "bends IO₅ groups"}, {"frequency_cm-1": 358, "symmetry": "B2u (∥ b)", "relative_intensity": 31, "raman_active": false, "kinetic_energy": "O 75%, I 25%", "motion": "bends IO₅ groups"}, {"frequency_cm-1": 360, "symmetry": "Ag", "relative_intensity": null, "raman_active": true, "kinetic_energy": "O 75%, I 24%", "motion": "bends IO₅ groups"}, {"frequency_cm-1": 381, "symmetry": "B1u (∥ c)", "relative_intensity": 36, "raman_active": false, "kinetic_energy": "O 77%, I 23%", "motion": "bends IO₅ groups"}, {"frequency_cm-1": 398, "symmetry": "B1g", "relative_intensity": null, "raman_active": true, "kinetic_energy": "O 94%", "motion": "bends IO₅ groups"}, {"frequency_cm-1": 407, "symmetry": "B3u (∥ a)", "relative_intensity": 32, "raman_active": false, "kinetic_energy": "O 86%", "motion": "bends IO₅ groups"}, {"frequency_cm-1": 408, "symmetry": "B3g", "relative_intensity": null, "raman_active": true, "kinetic_energy": "O 83%, I 16%", "motion": "bends IO₅ groups"}, {"frequency_cm-1": 420, "symmetry": "B1g", "relative_intensity": null, "raman_active": true, "kinetic_energy": "O 82%, I 18%", "motion": "bends IO₅ groups"}, {"frequency_cm-1": 421, "symmetry": "B3u (∥ a)", "relative_intensity": 26, "raman_active": false, "kinetic_energy": "O 90%", "motion": "bends IO₅ groups"}, {"frequency_cm-1": 440, "symmetry": "Au", "relative_intensity": null, "raman_active": false, "kinetic_energy": "O 100%", "motion": "bends IO₅ groups"}, {"frequency_cm-1": 440, "symmetry": "B2g", "relative_intensity": null, "raman_active": true, "kinetic_energy": "O 100%", "motion": "bends IO₅ groups"}, {"frequency_cm-1": 640, "symmetry": "Ag", "relative_intensity": null, "raman_active": true, "kinetic_energy": "O 100%", "motion": "stretches I–O antisymmetrically"}, {"frequency_cm-1": 643, "symmetry": "B2u (∥ b)", "relative_intensity": 0, "raman_active": false, "kinetic_energy": "O 100%", "motion": "stretches I–O antisymmetrically"}, {"frequency_cm-1": 663, "symmetry": "B1g", "relative_intensity": null, "raman_active": true, "kinetic_energy": "O 84%, I 16%", "motion": "stretches I–O antisymmetrically"}, {"frequency_cm-1": 664, "symmetry": "B3u (∥ a)", "relative_intensity": 100, "raman_active": false, "kinetic_energy": "O 84%, I 16%", "motion": "stretches I–O antisymmetrically"}, {"frequency_cm-1": 718, "symmetry": "B1u (∥ c)", "relative_intensity": 86, "raman_active": false, "kinetic_energy": "O 84%, I 16%", "motion": "stretches I–O antisymmetrically"}, {"frequency_cm-1": 720, "symmetry": "B2u (∥ b)", "relative_intensity": 4, "raman_active": false, "kinetic_energy": "O 99%", "motion": "stretches I–O symmetrically"}, {"frequency_cm-1": 720, "symmetry": "Ag", "relative_intensity": null, "raman_active": true, "kinetic_energy": "O 99%", "motion": "stretches I–O"}, {"frequency_cm-1": 729, "symmetry": "Ag", "relative_intensity": null, "raman_active": true, "kinetic_energy": "O 86%", "motion": "stretches I–O antisymmetrically"}, {"frequency_cm-1": 731, "symmetry": "B2u (∥ b)", "relative_intensity": 69, "raman_active": false, "kinetic_energy": "O 86%", "motion": "stretches I–O antisymmetrically"}, {"frequency_cm-1": 740, "symmetry": "B3g", "relative_intensity": null, "raman_active": true, "kinetic_energy": "O 83%, I 17%", "motion": "stretches I–O antisymmetrically"}]}, "structure": {"cell": {"a": 9.696, "b": 8.817, "c": 9.321}, "sites": [["Cs", "4c", 0, 0.2008, 0.25], ["Cs", "8e", 0.2711, 0, 0], ["I", "4c", 0, 0.7415, 0.25], ["O", "4c", 0, 0.5339, 0.25], ["O", "8f", 0, 0.1685, 0.5722], ["O", "8g", 0.1921, 0.7481, 0.25]], "relaxed_in": "r²SCAN", "starting_structure": "a calculated one from the Materials Cloud three-dimensional crystals database, as copied in the data set Massive Atomic Diversity"}, "ground_state": {"method": "r²SCAN", "program": "dft", "energy_above_hull_meV_per_atom": 0, "magnetic_order": "none"}, "notes_on_the_results": {"notes": ["The second strongest line, at 718 cm⁻¹, is 86% as strong as the strongest, so a small error could make them change places.", "The Born charges, as means over directions and each element's atoms, are 1.39 for Cs, 3.88 for I and −1.61 for O. A line's dipole needn't follow from the mean Born charges, since their principal values run from −2.31 to −1.07 for O."]}, "run_times": {"this_property": ["r²SCAN DFPT Γ-point phonons, permittivity and Born charges with their ground state (18 atoms, 36 k-points, further k-points of its own for the field's response): 55 s on 16 vCPUs (Intel Xeon)."]}}